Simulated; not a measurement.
{"formula": "SrRuO3", "space_group": "P6_3/mmc", "property": "electric field gradients and quadrupole couplings", "method": {"name": "r²SCAN", "program": "dft", "known_error": "In our tests on 74 crystals, none a known magnet or with a U, 83 quadrupole couplings lay typically 10% from the measured ones, but small ones can be far off, and in four salts with nearly degenerate d orbitals Fe's Mössbauer splittings were mostly 1.6 to 3 times too large."}, "notes": ["The gradients are for atoms at rest. Vzz is the tensor's principal value of largest size. A coupling is the size of eQVzz/h, for the isotope's tabulated quadrupole moment Q (Stone, IAEA, INDC(NDS)-0833, 2021). A site's number counts its element's sites in the structure's order.", "The gradients are those of the magnetic state, whose order, uneven filling of the orbitals or slight distortion can give a site a gradient or an asymmetry that the structure's symmetry forbids. Where it makes a site's atoms differ, the largest is given. An NQR line leaves out the hyperfine field of that order, which would split it.", "The remaining notes are on the crystal's structure and ground state.", "Without a U, r²SCAN can turn an insulating oxide or halide with moments into a metal.", "r²SCAN can give a metal moments that are too large, or that the real one lacks, and can choose the wrong order."], "caution": "Some of these results are doubtful; see the notes after them.", "values": {"sites": {"Sr1": {"Vzz_1e21_V_per_m2": 1.68, "asymmetry": 0.0, "isotope": "87Sr", "quadrupole_coupling_size_MHz": 12.4, "highest_NQR_line_MHz": 2.06}, "Sr2": {"Vzz_1e21_V_per_m2": 2.3, "asymmetry": 0.0, "isotope": "87Sr", "quadrupole_coupling_size_MHz": 17.0, "highest_NQR_line_MHz": 2.83}, "Ru": {"Vzz_1e21_V_per_m2": 7.57, "asymmetry": 0.0, "isotope": "101Ru", "quadrupole_coupling_size_MHz": 84.2, "highest_NQR_line_MHz": 25.3}, "O1": {"Vzz_1e21_V_per_m2": 8.59, "asymmetry": 0.04, "Vzz_axis": "towards a neighbouring Ru", "isotope": "17O", "quadrupole_coupling_size_MHz": 5.32, "highest_NQR_line_MHz": 1.6}, "O2": {"Vzz_1e21_V_per_m2": -7.69, "asymmetry": 0.15, "Vzz_axis": "at right angles to c", "isotope": "17O", "quadrupole_coupling_size_MHz": 4.76, "highest_NQR_line_MHz": 1.42}}}, "structure": {"cell": {"a": 5.584, "c": 9.354}, "sites": [["Sr", "2a", 0, 0, 0], ["Sr", "2c", "1/3", "2/3", 0.25], ["Ru", "4f", "1/3", "2/3", 0.6188], ["O", "6g", 0.5, 0, 0], ["O", "6h", 0.8295, 0.659, 0.25]], "relaxed_in": "r²SCAN", "starting_structure": "a calculated one from the Open Quantum Materials Database"}, "ground_state": {"method": "r²SCAN", "program": "dft", "energy_above_hull_meV_per_atom": 44, "magnetic_order": "antiferromagnetic"}, "notes_on_the_results": {"notes": ["By Löwdin's projections, O1's p orbital along the axis of Vzz holds 1.51 electrons, and the two across it 1.72 each on average; O2's p orbital along the axis of Vzz holds 1.76 electrons, and the two across it 1.56 each on average. These counts move charge from anions to cations, so they compare only between sites with like neighbours, and to about 0.03 electron. In our tests such counts followed large changes of a gradient, but not always those of about 10%.", "At Sr1, Sr2 and Ru, a coarser mesh of k-points may change the gradient by up to a quarter, or by 0.04 × 10²¹ V/m² where it is small.", "The remaining notes are on the crystal's structure and ground state.", "The crystal lies 44 meV per atom above another structure of this formula, one from the Materials Project in space group Pnma.", "The ground state leaves out spin–orbit coupling, which is strong on Ru, and can change or remove the moments, and with them the order and any gap."]}, "run_times": {"this_property": ["r²SCAN single point with electric field gradients, 2 runs (20 atoms, spin-polarised): 32 s (486 k-points) and 83 s (1,008 k-points) on 16 vCPUs (AMD EPYC).", "r²SCAN single point (20 atoms, 486 k-points, spin-polarised): 50 s on 16 vCPUs (AMD EPYC).", "Together these used 44 vCPU-minutes."]}}